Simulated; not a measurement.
{"formula": "Cu2Al2TeSe3", "space_group": "C2", "property": "lattice thermal conductivity", "of": {"temperature_K": 300}, "method": {"name": "the phonons' Boltzmann equation with three-phonon, four-phonon and isotope scattering, and wave-like tunnelling between branches, on forces from r²SCAN", "program": "The DFT code, phono3py 4.13 and FourPhonon 1.3, with our own scripts for the force constants", "known_error": "In our test of r²SCAN near 300 K on 44 crystals that are bonded in three dimensions, it lay typically 13% above single crystals' measured values and 50% above polycrystals', and one in ten was off by a factor of 2."}, "notes": ["Te and Se are ordered here on sites with like surroundings, over which a real sample may mix them at random. The conductivity is the ordered model's. Scattering by disorder is left out, so the disordered alloy's may be several times lower, above all where it mixes unlike masses.", "The conductivity is a mean over directions, for the perfect lattice as it is at 0 K, whether or not that survives to this temperature.", "The force constants were fitted to the forces in 178 randomly displaced supercells, with Born charges found by perturbation theory with r²SCAN.", "The strongest bonds set the cubic forces' share, which says little of a loosely held atom.", "The carriers' medians are weighted by the heat that each mode carries, and that of the free path needn't be the product of the other two. These medians follow whichever modes still carry the heat, so more scattering can raise them.", "Branches are counted from the lowest at each wavevector.", "The phonons' mesh has 1,210 wavevectors, and a listed mode's share of the heat is that of all its equivalent wavevectors together. The modes nearest Γ also stand for the longer waves that the mesh misses, so their shares, and those of the lowest frequencies, depend on the mesh.", "Tunnelling between branches is in the conductivity, and is left out of the shares of the heat and of the medians.", "The grains' walls are taken to scatter every phonon. The values by axis within one grain have the bulk crystal's tunnelling.", "An element's sites are numbered in the order in which the structure lists them.", "Wavevectors q are in the reciprocal axes of the conventional cell.", "The values leave out spin–orbit coupling.", "The remaining notes are on the crystal's structure and ground state.", "r²SCAN puts Cu's and Ag's filled d levels too high, so such a compound's gap is typically 0.6 to 1.1 eV too narrow, and can close."], "structure": {"cell": {"a": 12.59, "b": 5.707, "c": 5.71, "beta": 116.33}, "sites": [["Cu", "4c", 0.1308, 0, 0.8678], ["Al", "4c", 0.1294, 0.5241, 0.3908], ["Te", "2a", 0, 0.2559, 0], ["Se", "2b", 0, 0.7636, 0.5], ["Se", "4c", 0.25, 0.2647, 0.746]], "relaxed_in": "r²SCAN", "starting_structure": "a calculated one from the Open Quantum Materials Database"}, "values": {"conductivity_W_per_m_K": 5.7, "conductivity_by_axis_W_per_m_K": {"a": 6.0, "b": 5.4, "c": 5.7}, "isotopically_pure_conductivity_W_per_m_K": 5.7, "conductivity_in_100_nm_grains_W_per_m_K": 2.4, "conductivity_by_axis_within_one_100_nm_grain_W_per_m_K": {"a": 2.5, "b": 2.4, "c": 2.4}, "frequency_below_which_heat_is_carried_in_100_nm_grains_cm-1": {"50%": 45, "90%": 110}, "percent_of_heat_by_the_lowest_three_branches_in_100_nm_grains": 76, "lattice_thermal_diffusivity_mm2_per_s": 3.4, "isochoric_heat_capacity_MJ_per_m3_K": 1.67, "heat_carriers": {"median_free_path_nm": 150, "median_speed_km_per_s": 2.5, "median_lifetime_ps": 62, "percent_of_heat_capacity_that_carries_half_the_heat": 0.36}, "frequency_below_which_heat_is_carried_cm-1": {"50%": 29, "90%": 66}, "percent_of_heat_by_frequency_cm-1": {"0 to 20": 25, "20 to 40": 43, "40 to 60": 21, "60 to 80": 4, "80 to 100": 2, "100 to 120": 2, "over 120": 3}, "percent_of_heat_by_branch": {"1": 42, "2": 30, "3": 18, "4": 1, "5": 2, "6": 1, "7 to 24": 6}, "modes_that_carry_the_most_heat": [{"branch": 1, "at": "q = (0, 0, 1/11)", "equivalent_wavevectors": 2, "frequency_cm-1": 13, "speed_km_per_s": 2.9, "lifetime_ps": 370, "percent_of_heat": 3.7}, {"branch": 1, "at": "q = (0, 1/11, 0)", "equivalent_wavevectors": 2, "frequency_cm-1": 14, "speed_km_per_s": 2.8, "lifetime_ps": 330, "percent_of_heat": 3.0}, {"branch": 1, "at": "q = (1/5, 0, 0)", "equivalent_wavevectors": 2, "frequency_cm-1": 16, "speed_km_per_s": 2.7, "lifetime_ps": 330, "percent_of_heat": 3.0}, {"branch": 3, "at": "q = (1/5, 0, 0)", "equivalent_wavevectors": 2, "frequency_cm-1": 25, "speed_km_per_s": 4.2, "lifetime_ps": 130, "percent_of_heat": 2.8}, {"branch": 1, "at": "q = (1/5, 0, −1/11)", "equivalent_wavevectors": 2, "frequency_cm-1": 13, "speed_km_per_s": 2.5, "lifetime_ps": 350, "percent_of_heat": 2.8}, {"branch": 3, "at": "q = (0, 1/11, 0)", "equivalent_wavevectors": 2, "frequency_cm-1": 23, "speed_km_per_s": 4.3, "lifetime_ps": 110, "percent_of_heat": 2.3}, {"branch": 2, "at": "q = (1/5, 1/11, −1/11)", "equivalent_wavevectors": 4, "frequency_cm-1": 20, "speed_km_per_s": 2.8, "lifetime_ps": 140, "percent_of_heat": 2.2}, {"branch": 3, "at": "q = (1/5, 0, −1/11)", "equivalent_wavevectors": 2, "frequency_cm-1": 29, "speed_km_per_s": 4.5, "lifetime_ps": 84, "percent_of_heat": 2.2}], "heat_capacity_weighted_anharmonic_linewidth_percent_of_frequency": 1.8, "cubic_forces_at_classical_thermal_displacements_percent_of_harmonic": 20, "four_phonon_percent_of_heat_carrying_phonons_scattering": 14, "tunnelling_percent_of_conductivity": 2}, "ground_state": {"method": "r²SCAN", "program": "dft", "energy_above_hull_meV_per_atom": 16, "magnetic_order": "none"}, "notes_on_the_results": {"notes": ["The conductivity would be 17% higher without four-phonon scattering, and 1% lower in the relaxation-time approximation.", "Our own correction for the longest sound waves, which phono3py's mesh samples poorly, gives 18% of the conductivity.", "Tunnelling isn't calculated again for the mean values without four-phonon scattering, with one isotope of each element and in grains, but is held at 0.09 W/(m K).", "By the fitted force constants, the lowest optical mode at Γ is 63 cm⁻¹, with 53% of its kinetic energy on Cu, 28% on Se (18% on Se2 and 10% on Se1) and 16% on Te; and the lowest mode of the waves that double the cell, at q = (1/2, 1/2, 1/2), is 51 cm⁻¹, with 43% of its kinetic energy on Cu, 34% on Te and 21% on Se (12% on Se2).", "A separate calculation of its harmonic spectrum, by frozen waves, found no imaginary mode at its own wavevectors."]}, "run_times": {"this_property": ["Drawing of randomly displaced supercells: 1 s on 4 vCPUs (Intel Xeon).", "r²SCAN single point, 94 runs: from 10 s (32 atoms, 12 k-points) to 25 s (40 atoms, 12 k-points) on 16 vCPUs (AMD EPYC), summing to 23 min.", "r²SCAN single point, 88 runs: from 17 s (24 atoms, 9 k-points) to 42 s (40 atoms, 6 k-points) on 4 vCPUs (AMD EPYC), summing to 39 min.", "r²SCAN DFPT permittivity and Born charges with their ground state (8 atoms, 128 k-points, further k-points of its own for the field's response): 5.9 min on 4 vCPUs (Intel Xeon Platinum 8259CL).", "phono3py and FourPhonon, phonon Boltzmann transport with three-phonon scattering and randomly sampled four-phonon processes, after a fit of force constants to given forces (8 atoms, 1,210 three-phonon q-points): 4.8 min on 16 vCPUs (AMD EPYC).", "Together these used 10 vCPU-hours."]}}